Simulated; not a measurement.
{"formula": "C10H12ClF6N4OPPtS", "space_group": "P-1", "property": "electric field gradients and quadrupole couplings", "method": {"name": "r²SCAN+rVV10", "program": "dft", "known_error": "In our tests on 74 crystals, 83 quadrupole couplings of various elements lay typically 10% from the measured ones, and within 25% four times in five, though small ones can be far off."}, "notes": ["The gradients are for atoms at rest. Vzz is the tensor's principal value of largest size. A coupling is the size of eQVzz/h, for the isotope's tabulated quadrupole moment Q (Stone, IAEA, INDC(NDS)-0833, 2021). A site's number counts its element's sites in the structure's order.", "Spin–orbit coupling is left out, which can move the gradients at and beside Pt. In our tests it moved some heavy elements' by next to nothing, and Bi's in Bi₂Se₃ by over half.", "Our tests had no ²H, and no ¹⁴N in a molecule. Where water or a CH₃, NH₃ or NH₄ group turns, a measured coupling is an average, and can be far smaller.", "The remaining notes are on the crystal's structure and ground state.", "In a crystal of molecules, the gap in r²SCAN+rVV10 was typically 35 to 45% narrower than by G₀W₀ in our tests.", "With spin–orbit coupling a gap in r²SCAN+rVV10 is usually too narrow, so it needn't be nearer the real one than the gap without."], "caution": "Some of these results are doubtful; see the notes after them.", "structure": {"cell": {"a": 9.198, "b": 9.291, "c": 10.164, "alpha": 90.23, "beta": 72.85, "gamma": 77.24}, "sites": [["Pt", "2i", 0.1071, 0.2668, 0.0956], ["C", "2i", 0.0033, 0.8376, 0.1373], ["C", "2i", 0.0987, 0.4739, 0.7007], ["C", "2i", 0.103, 0.8206, 0.2179], ["C", "2i", 0.1666, 0.6354, -0.0043], ["C", "2i", 0.1946, 0.5376, 0.8725], ["C", "2i", 0.2317, 0.3613, 0.6518], ["C", "2i", 0.2335, 0.7034, 0.1802], ["C", "2i", 0.2917, 0.1058, 0.301], ["C", "2i", 0.3438, 0.3452, 0.7198], ["C", "2i", 0.4483, 0.2882, 0.1283], ["P", "2i", 0.27, 0.83, 0.587], ["O", "2i", 0.2031, 0.3964, 0.3423], ["N", "2i", 0.0339, 0.743, 0.0274], ["N", "2i", 0.0782, 0.5622, 0.8127], ["N", "2i", 0.2659, 0.6123, 0.0682], ["N", "2i", 0.3254, 0.4344, 0.8297], ["H", "2i", 0.0063, 0.4965, 0.6526], ["H", "2i", 0.0763, 0.8949, 0.3082], ["H", "2i", 0.1028, 0.076, 0.8398], ["H", "2i", 0.1798, 0.096, 0.3707], ["H", "2i", 0.2473, 0.2907, 0.5617], ["H", "2i", 0.314, 0.6802, 0.2409], ["H", "2i", 0.336, 0.0191, 0.2172], ["H", "2i", 0.3764, 0.1067, 0.3563], ["H", "2i", 0.4509, 0.2598, 0.6856], ["H", "2i", 0.4366, 0.3922, 0.079], ["H", "2i", 0.4831, 0.7156, 0.8], ["H", "2i", 0.495, 0.1939, 0.052], ["S", "2i", 0.258, 0.2789, 0.2294], ["Cl", "2i", 0.2955, 0.0696, 0.969], ["F", "2i", 0.0883, 0.8295, 0.6074], ["F", "2i", 0.2384, 0.8276, 0.7525], ["F", "2i", 0.2239, 0.0092, 0.6023], ["F", "2i", 0.3165, 0.6525, 0.5712], ["F", "2i", 0.2999, 0.8339, 0.4217], ["F", "2i", 0.4507, 0.8325, 0.5655]], "relaxed_in": "r²SCAN+rVV10", "starting_structure": "a measured one from the Crystallography Open Database"}, "values": {"sites": {"Pt": {"Vzz_1e21_V_per_m2": null}, "C1": {"Vzz_1e21_V_per_m2": 4.08, "asymmetry": 0.94}, "C2": {"Vzz_1e21_V_per_m2": -3.94, "asymmetry": 0.96}, "C3": {"Vzz_1e21_V_per_m2": 3.39, "asymmetry": 0.16}, "C4": {"Vzz_1e21_V_per_m2": 2.23, "asymmetry": 0.93}, "C5": {"Vzz_1e21_V_per_m2": -2.07, "asymmetry": 0.84}, "C6": {"Vzz_1e21_V_per_m2": 3.49, "asymmetry": 0.17}, "C7": {"Vzz_1e21_V_per_m2": 4.22, "asymmetry": 0.58}, "C8": {"Vzz_1e21_V_per_m2": 2.78, "asymmetry": 0.09}, "C9": {"Vzz_1e21_V_per_m2": 4.2, "asymmetry": 0.61}, "C10": {"Vzz_1e21_V_per_m2": 2.98, "asymmetry": 0.17}, "P": {"Vzz_1e21_V_per_m2": -0.58, "asymmetry": 0.57}, "O": {"Vzz_1e21_V_per_m2": 15.0, "asymmetry": 0.02, "isotope": "17O", "quadrupole_coupling_size_MHz": 9.26, "highest_NQR_line_MHz": 2.78}, "N1": {"Vzz_1e21_V_per_m2": -3.63, "asymmetry": 0.07, "isotope": "14N", "quadrupole_coupling_size_MHz": 1.8, "highest_NQR_line_MHz": 1.38}, "N2": {"Vzz_1e21_V_per_m2": -2.62, "asymmetry": 0.26, "isotope": "14N", "quadrupole_coupling_size_MHz": 1.3, "highest_NQR_line_MHz": 1.06}, "N3": {"Vzz_1e21_V_per_m2": -10.1, "asymmetry": 0.3, "isotope": "14N", "quadrupole_coupling_size_MHz": 4.98, "highest_NQR_line_MHz": 4.11}, "N4": {"Vzz_1e21_V_per_m2": -10.0, "asymmetry": 0.32, "isotope": "14N", "quadrupole_coupling_size_MHz": 4.95, "highest_NQR_line_MHz": 4.1}, "H1": {"Vzz_1e21_V_per_m2": 2.55, "asymmetry": 0.07, "isotope": "2H", "quadrupole_coupling_size_MHz": 0.176, "highest_NQR_line_MHz": 0.135}, "H2": {"Vzz_1e21_V_per_m2": 2.85, "asymmetry": 0.03, "isotope": "2H", "quadrupole_coupling_size_MHz": 0.197, "highest_NQR_line_MHz": 0.15}, "H3": {"Vzz_1e21_V_per_m2": 2.67, "asymmetry": 0.05, "isotope": "2H", "quadrupole_coupling_size_MHz": 0.184, "highest_NQR_line_MHz": 0.14}, "H4": {"Vzz_1e21_V_per_m2": 2.78, "asymmetry": 0.04, "isotope": "2H", "quadrupole_coupling_size_MHz": 0.192, "highest_NQR_line_MHz": 0.146}, "H5": {"Vzz_1e21_V_per_m2": 2.89, "asymmetry": 0.05, "isotope": "2H", "quadrupole_coupling_size_MHz": 0.2, "highest_NQR_line_MHz": 0.153}, "H6": {"Vzz_1e21_V_per_m2": 2.75, "asymmetry": 0.04, "isotope": "2H", "quadrupole_coupling_size_MHz": 0.19, "highest_NQR_line_MHz": 0.145}, "H7": {"Vzz_1e21_V_per_m2": 2.77, "asymmetry": 0.04, "isotope": "2H", "quadrupole_coupling_size_MHz": 0.192, "highest_NQR_line_MHz": 0.145}, "H8": {"Vzz_1e21_V_per_m2": 2.69, "asymmetry": 0.04, "isotope": "2H", "quadrupole_coupling_size_MHz": 0.186, "highest_NQR_line_MHz": 0.141}, "H9": {"Vzz_1e21_V_per_m2": 2.74, "asymmetry": 0.06, "isotope": "2H", "quadrupole_coupling_size_MHz": 0.189, "highest_NQR_line_MHz": 0.145}, "H10": {"Vzz_1e21_V_per_m2": 2.64, "asymmetry": 0.04, "isotope": "2H", "quadrupole_coupling_size_MHz": 0.182, "highest_NQR_line_MHz": 0.139}, "H11": {"Vzz_1e21_V_per_m2": 2.71, "asymmetry": 0.06, "isotope": "2H", "quadrupole_coupling_size_MHz": 0.187, "highest_NQR_line_MHz": 0.143}, "H12": {"Vzz_1e21_V_per_m2": 2.75, "asymmetry": 0.05, "isotope": "2H", "quadrupole_coupling_size_MHz": 0.19, "highest_NQR_line_MHz": 0.145}, "S": {"Vzz_1e21_V_per_m2": -7.56, "asymmetry": 0.78, "isotope": "33S", "quadrupole_coupling_size_MHz": 12.7, "highest_NQR_line_MHz": 6.96}, "Cl": {"Vzz_1e21_V_per_m2": 22.5, "asymmetry": 0.15, "Vzz_axis": "towards a neighbouring Pt", "isotope": "35Cl", "quadrupole_coupling_size_MHz": 44.4, "highest_NQR_line_MHz": 22.3}, "F1": {"Vzz_1e21_V_per_m2": 19.1, "asymmetry": 0.01}, "F2": {"Vzz_1e21_V_per_m2": 18.8, "asymmetry": 0.03}, "F3": {"Vzz_1e21_V_per_m2": 19.1, "asymmetry": 0.01}, "F4": {"Vzz_1e21_V_per_m2": 19.2, "asymmetry": 0.02}, "F5": {"Vzz_1e21_V_per_m2": 18.9, "asymmetry": 0.03}, "F6": {"Vzz_1e21_V_per_m2": 19.2, "asymmetry": 0.04}}}, "ground_state": {"method": "r²SCAN+rVV10", "program": "dft", "energy_above_hull_meV_per_atom": 243, "magnetic_order": "none"}, "notes_on_the_results": {"notes": ["In 10²¹ V/m², Vzz comes out as +12.7 (asymmetry 0.55) at Pt. That isn't given as a value, since it's what is left of large parts that cancel, on which our codes have disagreed.", "By Löwdin's projections, Cl's p orbital along the axis of Vzz holds 1.59 electrons, and the two across it 1.96 each on average. These counts move charge from anions to cations, so they compare only between sites with like neighbours, and to about 0.03 electron. In our tests such counts followed large changes of a gradient, but not always those of about 10%.", "Where the asymmetry is near 1, Vzz's sign and axis say little.", "The remaining notes are on the crystal's structure and ground state.", "The ground state's band edges weren't searched for again with spin–orbit coupling, so its gap with that may be too wide."]}, "run_times": {"this_property": ["r²SCAN+rVV10 single point with electric field gradients (74 atoms, 48 k-points): 65 s on 16 vCPUs (Intel Xeon).", "r²SCAN+rVV10 single point (74 atoms, 48 k-points): 95 s on 16 vCPUs (Intel Xeon).", "Together these used 43 vCPU-minutes."]}}